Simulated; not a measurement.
{"formula": "Ba3B6O11F2", "space_group": "P2_1", "property": "electronic permittivity and Born charges", "method": {"name": "HSE06 perturbation theory, with the ions held, on the structure from r²SCAN", "program": "dft", "known_error": "In our tests of HSE06 on 19 crystals without moments, the electronic permittivity was typically 2% from the measured one, and at worst 35% too low."}, "notes": ["The indices and the reflectance, at normal incidence, hold well below the gap and above the vibrations, and the polarisability is by Clausius and Mossotti's relation. A single permittivity is a mean over directions, and the single index and the reflectance follow from the mean electronic permittivity. The principal indices are listed lowest first, and the birefringence is their spread.", "Tensors have x along a and y in the plane of a and b, and a Born tensor is that of the atom at its site's listed position, with a row for each direction of the field. An element's sites are numbered in the structure's order.", "The structure's stability wasn't tested in HSE06.", "The remaining notes are on the crystal's structure and ground state.", "The gap in r²SCAN is typically 20 to 30% too narrow, by our tests."], "structure": {"cell": {"a": 6.571, "b": 8.521, "c": 9.696, "beta": 101.27}, "sites": [["Ba", "2a", 0.0054, 0, 0.2398], ["Ba", "2a", 0.4363, 0.1537, 0.9649], ["Ba", "2a", 0.4383, 0.6465, 0.4578], ["B", "2a", 0.0052, 0.3202, 0.4524], ["B", "2a", 0.0791, 0.6274, 0.1358], ["B", "2a", 0.0821, 0.8528, 0.9338], ["B", "2a", 0.0916, 0.0959, 0.6349], ["B", "2a", 0.289, 0.3818, 0.2026], ["B", "2a", 0.3091, 0.8596, 0.7335], ["O", "2a", 0.0067, 0.6761, 0.2648], ["O", "2a", 0.0538, 0.4765, 0.4483], ["O", "2a", 0.0578, 0.022, 0.9584], ["O", "2a", 0.1164, 0.2917, 0.1582], ["O", "2a", 0.1214, 0.773, 0.0692], ["O", "2a", 0.1415, 0.2207, 0.535], ["O", "2a", 0.1765, 0.7612, 0.6237], ["O", "2a", 0.2618, 0.8214, 0.8687], ["O", "2a", 0.2841, 0.5414, 0.1864], ["O", "2a", 0.2876, 0.0241, 0.6958], ["O", "2a", 0.4704, 0.307, 0.2637], ["F", "2a", 0.3583, 0.4359, 0.8874], ["F", "2a", 0.3675, 0.933, 0.3863]], "relaxed_in": "r²SCAN", "starting_structure": "a measured one from the Crystallography Open Database"}, "values": {"electronic_permittivity": 2.68, "refractive_index": 1.64, "principal_refractive_indices": [1.606, 1.653, 1.653], "birefringence": 0.047, "reflectance_below_the_gap": 0.058, "electronic_polarisability_Å3_per_formula_unit": 22.8, "electronic_permittivity_tensor": [[2.68, 0, 0.07], [0, 2.73, 0], [0.07, 0, 2.63]], "born_charges_e": [{"site": "Ba1", "mean": 2.7, "tensor": [[2.36, -0.06, 0.08], [-0.09, 2.95, 0.04], [0.15, 0.07, 2.78]]}, {"site": "Ba2", "mean": 2.7, "tensor": [[2.86, 0, 0.27], [0.03, 2.81, 0.24], [0.22, 0.27, 2.42]]}, {"site": "Ba3", "mean": 2.71, "tensor": [[2.89, -0.32, 0.03], [-0.26, 2.65, 0.15], [0.02, 0.16, 2.59]]}, {"site": "B1", "mean": 2.12, "tensor": [[1.77, 0.14, 0.82], [0, 2.85, -0.48], [0.96, -0.43, 1.73]]}, {"site": "B2", "mean": 2.5, "tensor": [[2.26, -0.06, 0.04], [-0.01, 2.72, -0.11], [-0.09, -0.12, 2.52]]}, {"site": "B3", "mean": 2.49, "tensor": [[2.59, 0.03, -0.06], [-0.12, 2.43, -0.35], [-0.07, -0.19, 2.46]]}, {"site": "B4", "mean": 2.49, "tensor": [[2.26, -0.36, -0.06], [0, 2.66, -0.01], [-0.12, -0.12, 2.55]]}, {"site": "B5", "mean": 2.08, "tensor": [[2.62, -0.06, 0.87], [0.16, 2.52, -0.05], [0.8, -0.05, 1.09]]}, {"site": "B6", "mean": 2.47, "tensor": [[2.63, -0.01, 0.04], [0.15, 2.23, -0.09], [0.18, -0.09, 2.54]]}, {"site": "O1", "mean": -1.87, "tensor": [[-1.66, -0.16, 0.57], [-0.07, -1.68, 0.09], [0.58, 0.13, -2.26]]}, {"site": "O2", "mean": -1.71, "tensor": [[-1.3, -0.1, -0.17], [-0.03, -2.48, 0.4], [-0.17, 0.36, -1.34]]}, {"site": "O3", "mean": -1.81, "tensor": [[-1.58, 0.2, -0.16], [0.21, -2.25, 0.23], [-0.13, 0.22, -1.59]]}, {"site": "O4", "mean": -1.73, "tensor": [[-2.24, -0.29, -0.54], [-0.35, -1.64, -0.03], [-0.58, -0.02, -1.3]]}, {"site": "O5", "mean": -1.85, "tensor": [[-1.29, -0.05, 0.21], [-0.05, -2.19, 0.72], [0.27, 0.7, -2.08]]}, {"site": "O6", "mean": -1.77, "tensor": [[-1.49, 0.28, -0.17], [0.31, -2.08, 0.8], [-0.26, 0.88, -1.74]]}, {"site": "O7", "mean": -1.7, "tensor": [[-1.84, 0.04, -0.49], [-0.01, -1.5, -0.23], [-0.61, -0.21, -1.77]]}, {"site": "O8", "mean": -1.88, "tensor": [[-2.17, 0.06, 0.51], [0.05, -1.41, 0.24], [0.48, 0.22, -2.05]]}, {"site": "O9", "mean": -1.73, "tensor": [[-1.76, 0.32, -0.25], [0.23, -2.16, 0.25], [-0.19, 0.17, -1.27]]}, {"site": "O10", "mean": -1.78, "tensor": [[-1.81, 0.28, -0.22], [0.22, -1.97, 0.31], [-0.23, 0.34, -1.57]]}, {"site": "O11", "mean": -1.74, "tensor": [[-2.57, 0.18, -0.55], [0.14, -1.26, 0.16], [-0.46, 0.17, -1.38]]}, {"site": "F1", "mean": -1.35, "tensor": [[-1.31, 0.03, -0.4], [0.01, -1.6, 0], [-0.38, -0.01, -1.12]]}, {"site": "F2", "mean": -1.34, "tensor": [[-1.23, 0, -0.36], [-0.01, -1.6, -0.06], [-0.38, -0.05, -1.2]]}]}, "ground_state": {"method": "r²SCAN", "program": "dft", "energy_above_hull_meV_per_atom": 0, "magnetic_order": "none"}, "run_times": {"this_property": ["HSE06 single point (44 atoms, 6 k-points): 48 s on 16 vCPUs (Intel Xeon).", "HSE06 DFPT permittivity and Born charges with their ground state (44 atoms, 6 k-points, further k-points of its own for the field's response): 4.1 min on 16 vCPUs (Intel Xeon).", "Together these used 78 vCPU-minutes."]}}